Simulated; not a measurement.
{"formula": "Sr2Pt6AlB", "space_group": "R-3m", "property": "orbital make-up of the electronic states", "method": {"name": "r²SCAN, with Löwdin's projections of the states", "program": "our DFT code", "known_error": "In our tests on 61 crystals, our DFT code and VASP agreed within 0.05 eV on a centre and 1 point on a share nine times in ten, but another choice of orbitals often changes a share by 10 to 60% of itself, and typically moves a centre by 0.1 eV, or by 0.3 for an early metal's d and 0.7 for a metal's p."}, "notes": ["Our DFT code projects the states on free atoms' orbitals, made orthogonal by Löwdin's method, and our own script averages over energy, so counts and shares are approximate.", "A shell's centre is the mean energy of the middle 80% of its filled states, over all its element's atoms, and its marks are the means around their 10% and 90% points. Its count includes its share of the bonds, so a formally empty shell has one too.", "Energies are from the Fermi level, and states are counted down to −12 eV, or −17 for Al 3p and B 2p. A shell may have gaps between its marks, so its centre is a mean and needn't be a level. Weight in a distant band can pull a mark far out, and the centre too.", "Densities of states are of both spins, and are converged to about 5%, except beside narrow peaks and in dips. Those at the Fermi level are averaged over about 0.1 eV, so beside a steep edge they take in its tail.", "The rest of the states lies in shells that aren't named, such as most elements' outer s, or in no orbital, as between the atoms. Most metals' empty p shells aren't projected on, so their neighbours' counts and shares take in part of that weight.", "The empty d shell of Sr is projected on for the shares, and not for the counts.", "The d shell of Sr is wide enough to take in part of the neighbours' states, so its weight at the Fermi level can be too high.", "These states are calculated without spin–orbit coupling, which would split Pt 5d."], "values": {"filled_shells": {"Pt 5d": {"electrons_per_atom": 9.1, "centre_eV": -3.04, "lower_mark_eV": -5.3, "upper_mark_eV": -1.3}, "Al 3p": {"electrons_per_atom": 2.3, "centre_eV": -3.31, "lower_mark_eV": -6.2, "upper_mark_eV": -1.0}, "B 2p": {"electrons_per_atom": 2.7, "centre_eV": -4.93, "lower_mark_eV": -7.3, "upper_mark_eV": -0.7}}, "states_at_the_fermi_level_per_eV_per_atom": 0.32, "mean_states_per_eV_per_atom_in_ranges_from_the_fermi_level": {"−1.5 to 0 eV": 0.65, "−0.3 to 0 eV": 0.36, "0 to 0.3 eV": 0.3, "0 to 1.5 eV": 0.27}, "shares_at_the_fermi_level_percent": {"Pt 5d": 41, "B 2p": 13, "Sr 4d": 11, "Al 3p": 9, "the rest": 26}, "states_at_the_fermi_level_per_eV_per_atom_of_its_element": {"Sr 4d": 0.17, "Pt 5d": 0.22, "Al 3p": 0.27, "B 2p": 0.42}}, "structure": {"cell": {"a": 5.813, "c": 18.937}, "sites": [["Sr", "6c", 0, 0, 0.2867], ["Pt", "18h", 0.1558, 0.8442, 0.1064], ["Al", "3a", 0, 0, 0], ["B", "3b", 0, 0, 0.5]], "relaxed_in": "r²SCAN", "starting_structure": "a calculated one from the Alexandria database"}, "ground_state": {"method": "r²SCAN", "program": "our DFT code", "energy_above_hull_meV_per_atom": 72, "magnetic_order": "none"}, "notes_on_the_results": {"notes": ["Within 1.5 eV of the Fermi level the density of states, per eV and atom and averaged over about 0.1 eV, is highest (1.37) at −1.30 eV. Within 1.5 eV of the Fermi level it is lowest (0.16) at +0.70 eV."]}, "run_times": {"this_property": ["Our DFT code, r²SCAN single point with density of states, 2 runs (10 atoms, 7×7×7 k-mesh, 14×14×14 k-mesh for the density of states): 20 to 22 s each on 16 vCPUs (AMD EPYC).", "Of these, the runs added for the analysis of the shells (methods run: r²SCAN) used 5.3 vCPU-minutes.", "Of these, the runs added for the analysis of the Fermi level (methods run: r²SCAN) used 5.9 vCPU-minutes.", "A calculation may also rest on runs that weren't added for it."]}}